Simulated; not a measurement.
{"formula": "P2O5", "space_group": "Pnma", "property": "infrared spectrum", "method": {"name": "r²SCAN+rVV10, from the harmonic vibrations at Γ and the Born charges, with the response to a field in r²SCAN", "program": "dft", "known_error": "In our tests of r²SCAN on 200 measured infrared and Raman lines of 41 crystals, half of the frequencies were within 1.6% and nine in ten within 7%, soft ones worst, but no intensity was compared with a measurement."}, "notes": ["By symmetry, the optical modes are 13Ag + 8B1g + 13B2g + 8B3g, seen in Raman spectra alone; 12B1u + 7B2u + 12B3u, seen in infrared spectra alone; and 8Au, seen in neither.", "Only a few kinds of bond are examined in naming a mode's motion, so it may also stretch others.", "The lines are at their harmonic, transverse frequencies. Stability away from Γ wasn't calculated. Intensities are areas, averaged over directions and for a mole of the formula as it's written. A relative one has the largest as 100, and is null where symmetry forbids the line. Brackets give the direction of the field that is absorbed. Only the main shares of the kinetic energy are given.", "The remaining notes are on the crystal's structure and ground state.", "The gap in r²SCAN+rVV10 is typically 20 to 30% too narrow, by our tests."], "structure": {"cell": {"a": 9.1, "b": 4.899, "c": 7.108}, "sites": [["P", "4c", 0.0943, 0.25, 0.1581], ["P", "4c", 0.2619, 0.25, 0.7972], ["O", "4c", 0.1425, 0.25, 0.6635], ["O", "4c", 0.2257, 0.25, 0.0146], ["O", "4c", 0.4443, 0.25, 0.4133], ["O", "8d", 0.1299, 0.0017, 0.2905]], "relaxed_in": "r²SCAN+rVV10", "starting_structure": "a measured one from the Crystallography Open Database"}, "values": {"infrared_active_lines": 31, "strongest_line_cm-1": 958, "its_intensity_km_per_mol": 1697, "total_intensity_km_per_mol": 5986, "highest_polar_longitudinal_frequency_cm-1": 1415, "lines": [{"frequency_cm-1": 63, "symmetry": "Ag", "relative_intensity": null, "raman_active": true, "kinetic_energy": "O 56%, P 44%"}, {"frequency_cm-1": 94, "symmetry": "B3g", "relative_intensity": null, "raman_active": true, "kinetic_energy": "O 51%, P 49%"}, {"frequency_cm-1": 114, "symmetry": "B1g", "relative_intensity": null, "raman_active": true, "kinetic_energy": "O 70%, P 30%"}, {"frequency_cm-1": 127, "symmetry": "B2g", "relative_intensity": null, "raman_active": true, "kinetic_energy": "O 59%, P 41%"}, {"frequency_cm-1": 128, "symmetry": "Au", "relative_intensity": null, "raman_active": false, "kinetic_energy": "O 68%, P 32%"}, {"frequency_cm-1": 130, "symmetry": "B1u (∥ c)", "relative_intensity": 0, "raman_active": false, "kinetic_energy": "O 83%, P 17%"}, {"frequency_cm-1": 135, "symmetry": "Ag", "relative_intensity": null, "raman_active": true, "kinetic_energy": "O 68%, P 32%"}, {"frequency_cm-1": 148, "symmetry": "B2u (∥ b)", "relative_intensity": 0, "raman_active": false, "kinetic_energy": "O 98%"}, {"frequency_cm-1": 158, "symmetry": "Au", "relative_intensity": null, "raman_active": false, "kinetic_energy": "O 91%"}, {"frequency_cm-1": 171, "symmetry": "B3u (∥ a)", "relative_intensity": 0, "raman_active": false, "kinetic_energy": "O 90%"}, {"frequency_cm-1": 172, "symmetry": "B2g", "relative_intensity": null, "raman_active": true, "kinetic_energy": "O 86%"}, {"frequency_cm-1": 178, "symmetry": "B3g", "relative_intensity": null, "raman_active": true, "kinetic_energy": "O 97%"}, {"frequency_cm-1": 179, "symmetry": "B1g", "relative_intensity": null, "raman_active": true, "kinetic_energy": "O 90%"}, {"frequency_cm-1": 181, "symmetry": "Ag", "relative_intensity": null, "raman_active": true, "kinetic_energy": "O 82%, P 18%"}, {"frequency_cm-1": 201, "symmetry": "B3g", "relative_intensity": null, "raman_active": true, "kinetic_energy": "O 94%"}, {"frequency_cm-1": 208, "symmetry": "B1u (∥ c)", "relative_intensity": 0, "raman_active": false, "kinetic_energy": "O 69%, P 31%"}, {"frequency_cm-1": 219, "symmetry": "B3u (∥ a)", "relative_intensity": 0, "raman_active": false, "kinetic_energy": "O 83%, P 17%"}, {"frequency_cm-1": 227, "symmetry": "B2u (∥ b)", "relative_intensity": 2, "raman_active": false, "kinetic_energy": "O 94%"}, {"frequency_cm-1": 238, "symmetry": "Au", "relative_intensity": null, "raman_active": false, "kinetic_energy": "O 90%"}, {"frequency_cm-1": 258, "symmetry": "B2g", "relative_intensity": null, "raman_active": true, "kinetic_energy": "O 85%"}, {"frequency_cm-1": 283, "symmetry": "B1u (∥ c)", "relative_intensity": 1, "raman_active": false, "kinetic_energy": "O 78%, P 22%"}, {"frequency_cm-1": 286, "symmetry": "B1g", "relative_intensity": null, "raman_active": true, "kinetic_energy": "O 84%, P 16%"}, {"frequency_cm-1": 299, "symmetry": "B3u (∥ a)", "relative_intensity": 0, "raman_active": false, "kinetic_energy": "O 58%, P 42%"}, {"frequency_cm-1": 301, "symmetry": "B2g", "relative_intensity": null, "raman_active": true, "kinetic_energy": "O 58%, P 42%"}, {"frequency_cm-1": 308, "symmetry": "Ag", "relative_intensity": null, "raman_active": true, "kinetic_energy": "O 78%, P 22%"}, {"frequency_cm-1": 312, "symmetry": "Au", "relative_intensity": null, "raman_active": false, "kinetic_energy": "O 95%"}, {"frequency_cm-1": 319, "symmetry": "B2u (∥ b)", "relative_intensity": 1, "raman_active": false, "kinetic_energy": "O 98%"}, {"frequency_cm-1": 323, "symmetry": "B3g", "relative_intensity": null, "raman_active": true, "kinetic_energy": "O 96%"}, {"frequency_cm-1": 325, "symmetry": "B1g", "relative_intensity": null, "raman_active": true, "kinetic_energy": "O 88%"}, {"frequency_cm-1": 380, "symmetry": "B1u (∥ c)", "relative_intensity": 12, "raman_active": false, "kinetic_energy": "O 60%, P 40%"}, {"frequency_cm-1": 390, "symmetry": "Ag", "relative_intensity": null, "raman_active": true, "kinetic_energy": "O 74%, P 26%"}, {"frequency_cm-1": 399, "symmetry": "B2g", "relative_intensity": null, "raman_active": true, "kinetic_energy": "O 77%, P 23%"}, {"frequency_cm-1": 405, "symmetry": "Au", "relative_intensity": null, "raman_active": false, "kinetic_energy": "O 62%, P 38%"}, {"frequency_cm-1": 407, "symmetry": "B3u (∥ a)", "relative_intensity": 0, "raman_active": false, "kinetic_energy": "O 75%, P 25%"}, {"frequency_cm-1": 418, "symmetry": "B2u (∥ b)", "relative_intensity": 40, "raman_active": false, "kinetic_energy": "O 63%, P 37%"}, {"frequency_cm-1": 424, "symmetry": "B1g", "relative_intensity": null, "raman_active": true, "kinetic_energy": "O 69%, P 31%"}, {"frequency_cm-1": 443, "symmetry": "B2g", "relative_intensity": null, "raman_active": true, "kinetic_energy": "O 72%, P 28%"}, {"frequency_cm-1": 446, "symmetry": "Ag", "relative_intensity": null, "raman_active": true, "kinetic_energy": "O 73%, P 27%"}, {"frequency_cm-1": 454, "symmetry": "B3g", "relative_intensity": null, "raman_active": true, "kinetic_energy": "O 72%, P 28%"}, {"frequency_cm-1": 457, "symmetry": "B3u (∥ a)", "relative_intensity": 5, "raman_active": false, "kinetic_energy": "O 78%, P 22%"}, {"frequency_cm-1": 458, "symmetry": "B1u (∥ c)", "relative_intensity": 8, "raman_active": false, "kinetic_energy": "O 85%"}, {"frequency_cm-1": 490, "symmetry": "B1g", "relative_intensity": null, "raman_active": true, "kinetic_energy": "O 97%"}, {"frequency_cm-1": 492, "symmetry": "Au", "relative_intensity": null, "raman_active": false, "kinetic_energy": "O 94%"}, {"frequency_cm-1": 492, "symmetry": "B2u (∥ b)", "relative_intensity": 2, "raman_active": false, "kinetic_energy": "O 91%"}, {"frequency_cm-1": 499, "symmetry": "B3g", "relative_intensity": null, "raman_active": true, "kinetic_energy": "O 91%"}, {"frequency_cm-1": 514, "symmetry": "B1u (∥ c)", "relative_intensity": 4, "raman_active": false, "kinetic_energy": "O 67%, P 33%"}, {"frequency_cm-1": 516, "symmetry": "B3u (∥ a)", "relative_intensity": 9, "raman_active": false, "kinetic_energy": "O 68%, P 32%"}, {"frequency_cm-1": 523, "symmetry": "Ag", "relative_intensity": null, "raman_active": true, "kinetic_energy": "O 72%, P 28%"}, {"frequency_cm-1": 554, "symmetry": "B2g", "relative_intensity": null, "raman_active": true, "kinetic_energy": "O 79%, P 21%"}, {"frequency_cm-1": 616, "symmetry": "B1u (∥ c)", "relative_intensity": 10, "raman_active": false, "kinetic_energy": "O 75%, P 25%"}, {"frequency_cm-1": 618, "symmetry": "Ag", "relative_intensity": null, "raman_active": true, "kinetic_energy": "O 74%, P 26%"}, {"frequency_cm-1": 642, "symmetry": "B3u (∥ a)", "relative_intensity": 5, "raman_active": false, "kinetic_energy": "P 53%, O 47%"}, {"frequency_cm-1": 652, "symmetry": "B2g", "relative_intensity": null, "raman_active": true, "kinetic_energy": "P 55%, O 45%"}, {"frequency_cm-1": 750, "symmetry": "B3u (∥ a)", "relative_intensity": 1, "raman_active": false, "kinetic_energy": "O 52%, P 48%"}, {"frequency_cm-1": 760, "symmetry": "B2g", "relative_intensity": null, "raman_active": true, "kinetic_energy": "O 54%, P 46%"}, {"frequency_cm-1": 785, "symmetry": "Ag", "relative_intensity": null, "raman_active": true, "kinetic_energy": "P 80%, O 20%", "motion": "stretches P–O"}, {"frequency_cm-1": 793, "symmetry": "Au", "relative_intensity": null, "raman_active": false, "kinetic_energy": "P 83%, O 17%", "motion": "stretches P–O"}, {"frequency_cm-1": 795, "symmetry": "B2u (∥ b)", "relative_intensity": 0, "raman_active": false, "kinetic_energy": "P 84%, O 16%", "motion": "stretches P–O"}, {"frequency_cm-1": 796, "symmetry": "B3g", "relative_intensity": null, "raman_active": true, "kinetic_energy": "P 84%, O 16%", "motion": "stretches P–O"}, {"frequency_cm-1": 797, "symmetry": "B1u (∥ c)", "relative_intensity": 2, "raman_active": false, "kinetic_energy": "P 78%, O 22%", "motion": "stretches P–O"}, {"frequency_cm-1": 802, "symmetry": "B1g", "relative_intensity": null, "raman_active": true, "kinetic_energy": "P 82%, O 18%", "motion": "stretches P–O"}, {"frequency_cm-1": 957, "symmetry": "Au", "relative_intensity": null, "raman_active": false, "kinetic_energy": "O 84%, P 16%", "motion": "stretches P–O"}, {"frequency_cm-1": 958, "symmetry": "B1g", "relative_intensity": null, "raman_active": true, "kinetic_energy": "O 84%, P 16%", "motion": "stretches P–O"}, {"frequency_cm-1": 958, "symmetry": "B2u (∥ b)", "relative_intensity": 100, "raman_active": false, "kinetic_energy": "O 83%, P 17%", "motion": "stretches P–O"}, {"frequency_cm-1": 959, "symmetry": "B3g", "relative_intensity": null, "raman_active": true, "kinetic_energy": "O 83%, P 17%", "motion": "stretches P–O"}, {"frequency_cm-1": 976, "symmetry": "B1u (∥ c)", "relative_intensity": 67, "raman_active": false, "kinetic_energy": "O 86%", "motion": "stretches P–O"}, {"frequency_cm-1": 976, "symmetry": "Ag", "relative_intensity": null, "raman_active": true, "kinetic_energy": "O 85%", "motion": "stretches P–O"}, {"frequency_cm-1": 1117, "symmetry": "B3u (∥ a)", "relative_intensity": 32, "raman_active": false, "kinetic_energy": "O 85%, P 15%", "motion": "stretches P–O"}, {"frequency_cm-1": 1130, "symmetry": "B2g", "relative_intensity": null, "raman_active": true, "kinetic_energy": "O 83%, P 17%", "motion": "stretches P–O"}, {"frequency_cm-1": 1150, "symmetry": "Ag", "relative_intensity": null, "raman_active": true, "kinetic_energy": "O 100%", "motion": "stretches P–O"}, {"frequency_cm-1": 1151, "symmetry": "B1u (∥ c)", "relative_intensity": 0, "raman_active": false, "kinetic_energy": "O 100%", "motion": "stretches P–O"}, {"frequency_cm-1": 1170, "symmetry": "B3u (∥ a)", "relative_intensity": 0, "raman_active": false, "kinetic_energy": "O 87%", "motion": "stretches P–O"}, {"frequency_cm-1": 1174, "symmetry": "B2g", "relative_intensity": null, "raman_active": true, "kinetic_energy": "O 87%", "motion": "stretches P–O"}, {"frequency_cm-1": 1302, "symmetry": "B3u (∥ a)", "relative_intensity": 27, "raman_active": false, "kinetic_energy": "O 60%, P 40%", "motion": "stretches P–O"}, {"frequency_cm-1": 1320, "symmetry": "Ag", "relative_intensity": null, "raman_active": true, "kinetic_energy": "O 58%, P 42%", "motion": "stretches P–O"}, {"frequency_cm-1": 1324, "symmetry": "B2g", "relative_intensity": null, "raman_active": true, "kinetic_energy": "O 57%, P 43%", "motion": "stretches P–O"}, {"frequency_cm-1": 1359, "symmetry": "B1u (∥ c)", "relative_intensity": 2, "raman_active": false, "kinetic_energy": "O 58%, P 42%", "motion": "stretches P–O"}, {"frequency_cm-1": 1368, "symmetry": "Ag", "relative_intensity": null, "raman_active": true, "kinetic_energy": "O 61%, P 39%", "motion": "stretches P–O"}, {"frequency_cm-1": 1375, "symmetry": "B3u (∥ a)", "relative_intensity": 11, "raman_active": false, "kinetic_energy": "O 60%, P 40%", "motion": "stretches P–O"}, {"frequency_cm-1": 1383, "symmetry": "B1u (∥ c)", "relative_intensity": 8, "raman_active": false, "kinetic_energy": "O 60%, P 40%", "motion": "stretches P–O"}, {"frequency_cm-1": 1403, "symmetry": "B2g", "relative_intensity": null, "raman_active": true, "kinetic_energy": "O 58%, P 42%", "motion": "stretches P–O"}]}, "ground_state": {"method": "r²SCAN+rVV10", "program": "dft", "energy_above_hull_meV_per_atom": 0, "magnetic_order": "none"}, "notes_on_the_results": {"notes": ["The Born charges, as means over directions and each element's atoms, are 3.88 for P and −1.55 for O. A line's dipole needn't follow from the mean Born charges, since their principal values run from 2.82 to 4.41 for P and from −3.47 to −0.93 for O."]}, "run_times": {"this_property": ["r²SCAN+rVV10 finite-difference Γ-point phonons with their ground state (28 atoms, 36 k-points): 85 s on 16 vCPUs (AMD EPYC).", "r²SCAN DFPT permittivity and Born charges with their ground state (28 atoms, 36 k-points, further k-points of its own for the field's response): 15 s on 16 vCPUs (AMD EPYC).", "Together these used 27 vCPU-minutes."]}}